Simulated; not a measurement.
{"formula": "CoSb2O6", "space_group": "P4_2/mnm", "property": "relaxed structure and ground state", "method": {"name": "rVV10", "program": "VASP 6.6.1", "in_general": "The crystal is relaxed with density functional theory in VASP, a plane-wave PAW code, using rVV10, a nonlocal van der Waals functional, with spin. DFT starts from a learned potential's guess (PET-MAD or PET-OMat) where that lies near the starting structure, and from the starting structure too where the guess goes far. A few collinear magnetic orders are tried wherever a moment survives, and the relaxation keeps the starting symmetry unless such an order lowers it. All this is at 0 K, for perfectly ordered crystals, without zero-point energy, spin–orbit coupling or a Hubbard U. VASP gives the energies, forces and stresses, and our own optimiser moves the atoms and the cell, with the stress corrected for the finite cutoff.", "caveats": ["This functional's exchange is a GGA's, which makes a magnetic insulator's gap far too narrow, or closes it. In our test rev-vdW-DF2 gave NiCl₂ 1.0 eV, where HSE06 gave 4.2.", "The ground state's runs didn't search the filling of the open d or f shell, so a state of lower energy, perhaps with a gap, may have been missed."]}, "notes": ["This functional's exchange is a GGA's, which makes a magnetic insulator's gap far too narrow, or closes it. In our test rev-vdW-DF2 gave NiCl₂ 1.0 eV, where HSE06 gave 4.2."], "values": {"volume_Å3_per_atom": 11.91, "density_g_per_cm3": 6.17, "formation_energy_eV_per_atom": -1.373, "band_gap_eV": 0.0, "magnetic_order": "antiferromagnetic", "net_spin_moment_μB_per_formula_unit": 0.0, "largest_atomic_spin_moment_μB": 2.47}, "structure": {"cell": {"a": 4.732, "c": 9.575}, "sites": [["Co", "2a", 0, 0, 0], ["Sb", "4e", 0, 0, 0.3327], ["O", "4f", 0.3051, 0.3051, 0], ["O", "8j", 0.305, 0.305, 0.3311]], "relaxed_in": "rVV10", "starting_structure": "a measured one from the Crystallography Open Database", "before_relaxation": {"space_group": "P4_2/mnm", "cell": {"a": 4.65, "c": 9.276}, "sites": [["Co", "2a", 0, 0, 0], ["Sb", "4e", 0, 0, 0.3358], ["O", "4f", 0.3082, 0.3082, 0], ["O", "8j", 0.3026, 0.3026, 0.3264]]}}, "measured": ["Measured at an unlisted temperature: a = 4.650 Å and c = 9.276 Å (Reimers et al., Journal of Solid State Chemistry 83, 20, 1989; COD 1530639). The relaxed volume is 6.9% larger. In the measured cell, the relaxed fractional coordinates put every atom within 0.05 Å of its measured place."], "notes_on_the_results": {"notes": ["Relaxed CoSb₂O₆: space group P4_2/mnm, 18 atoms in the primitive cell, 11.91 Å³ per atom, 6.17 g/cm³", "Neighbours: Co has 6 O (2 at 2.04 and 4 at 2.08 Å) [CoO₆ octahedron, angles 78 to 102°]. Sb has 6 O (4 at 2.04 and 2 at 2.07 Å) [SbO₆ octahedron, angles 78 to 101°]. O1 has 1 Co at 2.04 Å and 2 Sb at 2.07 Å. O2 has 2 Sb at 2.04 Å and 1 Co at 2.08 Å. The shortest Co–Sb distance is 3.19 Å and Sb–Sb 3.20 Å.", "Formation energy: −1.373 eV per atom, from ferromagnetic hcp Co (space group P6_3/mmc), rhombohedral Sb (space group R-3m) and O₂ molecules.", "Magnetism: antiferromagnetic, with no net moment. Spins are opposed in half of the Co–Co pairs at 4.73 Å and in half at 5.84 Å. The spins form (100) layers 2.4 Å apart, two up and two down. The moments within atomic spheres, whose radii are about 0.4 of each atom's shortest bond and so grow with it, are Co ±2.47, O1 ±0.04, O2 ±0.04 μB.", "This is the lowest state found from six collinear starts. On the structure relaxed from parallel spins, rougher runs with fewer k-points give the states these energies in meV per Co, by the share of Co–Co pairs that are opposed: this order (half at 4.73 Å and half at 5.84 Å), −15.5; parallel, 0; none at 4.73 Å and half at 5.84 Å, +3.9; all at 4.73 Å and half at 5.84 Å, +5.4. With the full k-points, and relaxed only where that promised a gain, this state lies 12.0 meV per Co below parallel spins. Relaxing this order promised next to no gain, so its structure is the one to which the parallel start relaxed. The list leaves out further states, from +8.7 up.", "Band gap (rVV10): none, or under 0.05 eV, as the valence and conduction bands touch or nearly do. The density of states at the Fermi level, averaged over about 0.1 eV, is 0.19 per eV per atom."]}, "run_times": {"this_calculation": ["VASP, rVV10 single point, 11 runs: from 47 s (18 atoms, 64 k-points, light settings) to 14 min (36 atoms, 108 k-points, spin-polarised) on 32 vCPUs (AMD EPYC), summing to 49 min.", "The learned potential PET-OMat, finite-difference Hessian to precondition DFT's relaxation, 3 runs (18 atoms): 9 to 12 s each on 4 vCPUs, summing to 32 s.", "VASP, rVV10 relaxation, 3 runs (18 atoms): from 4.6 min (100 k-points, spin-polarised, 4 steps) to 8.0 min (100 k-points, 5 steps) on 32 vCPUs (AMD EPYC), summing to 18 min.", "VASP, rVV10 single point with band energies, 4 runs (36 atoms, 108 k-points, spin-polarised): from 33 min (bands at 10 k-points) to 1.9 h (bands at 170 k-points) on 32 vCPUs, summing to 4.4 h.", "Together these used 176 vCPU-hours."]}}